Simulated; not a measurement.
{"formula": "CsGeB3O7", "space_group": "Pna2_1", "property": "relaxed structure and ground state", "method": {"name": "PBE", "program": "VASP 6.6.1", "in_general": "The crystal is relaxed with density functional theory in VASP, a plane-wave PAW code, using PBE, a GGA functional, with spin. DFT starts from a learned potential's guess (PET-MAD or PET-OMat) where that lies near the starting structure, and from the starting structure too where the guess goes far. A few collinear magnetic orders are tried wherever a moment survives, and the relaxation keeps the starting symmetry unless such an order lowers it. All this is at 0 K, for perfectly ordered crystals, without zero-point energy, spin–orbit coupling, a Hubbard U or long-range dispersion forces. VASP gives the energies, forces and stresses, and our own optimiser moves the atoms and the cell, with the stress corrected for the finite cutoff."}, "structure": {"cell": {"a": 9.703, "b": 10.236, "c": 7.084}, "sites": [["Cs", "4a", 0.0005, 0.1773, 0], ["Ge", "4a", 0.2248, 0.3877, 0.4869], ["B", "4a", 0.049, 0.7122, 0.9551], ["B", "4a", 0.1584, 0.5621, 0.1904], ["B", "4a", 0.1762, 0.5085, 0.8601], ["O", "4a", 0.0838, 0.6703, 0.1488], ["O", "4a", 0.0999, 0.6143, 0.8132], ["O", "4a", 0.1092, 0.8421, 0.9147], ["O", "4a", 0.1011, 0.269, 0.4333], ["O", "4a", 0.1921, 0.5424, 0.3779], ["O", "4a", 0.2036, 0.4767, 0.0503], ["O", "4a", 0.2351, 0.4219, 0.7345]], "relaxed_in": "PBE", "starting_structure": "a measured one from the Crystallography Open Database", "before_relaxation": {"space_group": "Pna2_1", "cell": {"a": 9.542, "b": 9.823, "c": 7.009}, "sites": [["Cs", "4a", 0.0035, 0.173, 0], ["Ge", "4a", 0.2301, 0.3904, 0.4883], ["B", "4a", 0.0394, 0.7178, 0.9548], ["B", "4a", 0.1524, 0.5646, 0.1914], ["B", "4a", 0.1749, 0.5109, 0.8611], ["O", "4a", 0.0742, 0.6744, 0.1482], ["O", "4a", 0.0919, 0.6163, 0.8131], ["O", "4a", 0.1014, 0.8522, 0.9145], ["O", "4a", 0.1125, 0.2635, 0.432], ["O", "4a", 0.1875, 0.5469, 0.3796], ["O", "4a", 0.2008, 0.4781, 0.0514], ["O", "4a", 0.2386, 0.4247, 0.7342]]}}, "values": {"volume_Å3_per_atom": 14.66, "density_g_per_cm3": 3.3, "formation_energy_eV_per_atom": -2.229, "band_gap_eV": 4.56, "least_direct_gap_eV": 4.56, "magnetic_order": "none"}, "measured": ["Measured at an unlisted temperature: a = 9.542 Å, b = 9.823 Å and c = 7.009 Å (Kong et al., Inorganic Chemistry, 2008; COD 4306484). The relaxed volume is 7.1% larger. In the measured cell, the relaxed fractional coordinates put every atom within 0.13 Å of its measured place."], "notes_on_the_results": {"notes": ["Relaxed CsGeB₃O₇: space group Pna2_1, 48 atoms in the primitive cell, 14.66 Å³ per atom, 3.30 g/cm³", "Neighbours: Cs has 11 O at 3.05 to 3.87 Å [1 more O at 4.02 Å]. Ge has 4 O (2 at 1.75 and 2 at 1.79 Å) [GeO₄ tetrahedron, angles 105 to 114°]. B1 has 4 O (3 at 1.48 and 1 at 1.50 Å). B2 and B3 have 3 O at 1.35 to 1.41 Å. O1 and O2 have 2 B at 1.35 to 1.50 Å (123 to 124° apart) and 1 Cs at 3.05 to 3.23 Å. O3 and O7 have 1 B at 1.38 to 1.48 Å, 1 Ge at 1.75 to 1.79 Å (B–O–Ge 123 to 137°) and 2 Cs (1 at 3.13 to 3.35 and 1 at 3.64 to 3.87 Å). O4 has 1 B at 1.48 Å, 1 Ge at 1.75 Å (B–O–Ge 124°) and 1 Cs at 3.36 Å. O5 has 1 B at 1.38 Å, 1 Ge at 1.79 Å (B–O–Ge 126°) and 2 Cs at 3.40 and 3.53 Å. O6 has 2 B at 1.39 and 1.41 Å (118° apart) and 2 Cs at 3.30 and 3.66 Å. The shortest Cs–B distance is 3.45 Å and Cs–Ge 3.99 Å.", "Formation energy: −2.229 eV per atom, from bcc Cs (space group Im-3m), Ge (space group Fd-3m), α-rhombohedral B (space group R-3m) and O₂ molecules.", "Magnetism: no moments survive from a start with parallel spins.", "Band gap (PBE): 4.56 eV, direct, at Γ."]}, "run_times": {"this_calculation": ["The learned potential PET-MAD, first guess at the structure, which DFT may not use (48 atoms): 22 s on 4 vCPUs (AMD EPYC).", "VASP, PBE single point, 2 runs (48 atoms): 7.2 min (45 k-points) and 7.6 min (12 k-points, spin-polarised, light settings) on 32 vCPUs (AMD EPYC).", "The learned potential PET-OMat, finite-difference Hessian to precondition DFT's relaxation (48 atoms): 19 s on 4 vCPUs (AMD EPYC).", "VASP, PBE relaxation (48 atoms, 12 k-points, 7 steps): 22 min on 32 vCPUs (AMD EPYC).", "VASP, PBE single point with band energies (48 atoms, 16 k-points, bands at 51 k-points): 17 min on 32 vCPUs (AMD EPYC).", "Together these used 29 vCPU-hours."]}}